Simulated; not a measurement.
{"property": "energy of a planar fault in a random alloy", "host": "Ag", "host_structure": "fcc", "alloy": "Ag(1−x)Mg(x) at x = 0.167", "fault": "intrinsic stacking fault on (1 1 1)", "series": ["The intrinsic stacking fault on (1 1 1) in fcc Ag(1−x)Mg(x)"], "definition": "The energy is the excess over the same cell before it slips, for each unit of area. It's the mean over six planes, each slipped in turn, with no atoms changing places, and so with no segregation. The alloy is taken as random, in the host's structure, and needn't be stable so.", "method": "r²SCAN, with plane waves and PAW, in a leaning periodic cell of 72 atoms with no vacuum, and one fault in its 14 Å. The cell is a special quasirandom one of our own making, with as many guests in each plane, annealed so that their pairs, and the changes in those on slipping, are near a random alloy's. Its volume and atoms were relaxed. After each slip the atoms and the cell's height relaxed again. The plane waves faded out smoothly about a cutoff of 420 eV, with Gaussian smearing of 0.2 eV, and energies are taken to zero width. It was relaxed on 3×3×2 k-points, and its energy is on 6×6×4. The DFT code's search for lower electronic states ran on each final structure, on the coarser mesh, and included magnetic ones. PBEsol and RPBE repeated every slip as single points on r²SCAN's structures, at 330 and 330 eV. The structures were scaled by 0.988 for PBEsol and 1.026 for RPBE, which brings the pure host to that functional's own volume. There is no spin–orbit coupling, and no vibration or temperature. r²SCAN took 3 such cells, from different seeds, and the energy is their mean. The other methods took the first alone, and add r²SCAN's change from that to the mean. The details below are the first's.", "known_errors": "The changes from the pure host missed their check against six measured alloys, of Cu, Ag, Ni and Ge. All fell, as measured, but five fell too far, and the median error was 91% (19 mJ/m²). In Cu that can take the energy below zero, where the measured ones stay positive. The one semiconductor was GeSi, whose measured change is within its own error. Real alloys needn't be random. Denser k-meshes moved three metallic alloys' energies by about 2 mJ/m² or less, which is up to a third of a small one. Six pure metals in this short cell were within 3 mJ/m² of their own records, which is 16% for Ag. Dilute cells from different seeds can be alike, and then understate the error. ", "fault_energy_mJ_per_m2": {"r2SCAN": 7.5, "PBEsol": 5.3, "RPBE": 6.0}, "by_cell_r2SCAN_mJ_per_m2": [9.8, 8.0, 4.6], "by_slip_mJ_per_m2": {"r2SCAN": [14.6, -2.4, 24.2, 6.5, 7.5, 8.5], "PBEsol": [15.3, -13.7, 31.3, 3.0, 5.2, 4.7], "RPBE": [14.2, -7.6, 25.9, 5.3, 6.1, 6.2]}, "standard_deviation_of_single_slips_r2SCAN_mJ_per_m2": 8.9, "at_the_fault_r2SCAN": {"on_the_coarser_mesh_mJ_per_m2": 1.9, "bonds_across_a_plane": {"Ag–Ag": {"count": 25.0, "mean_ang": 2.919}, "Ag–Mg": {"count": 10.0, "mean_ang": 2.906}, "Mg–Mg": {"count": 1.0, "mean_ang": 3.041}}}, "before_the_slip_r2SCAN": {"a_ang": 4.118, "a_over_the_host's": 1.0032, "bonds_in_the_cell": {"Ag–Ag": {"count": 299.0, "mean_ang": 2.915}, "Ag–Mg": {"count": 122.0, "mean_ang": 2.893}, "Mg–Mg": {"count": 11.0, "mean_ang": 3.085}}, "mean_bader_charges_e": {"Ag": -0.31, "Mg": 1.54}, "cell_ang": [[8.736, -5.044, 0.0], [0.0, 10.087, 0.0], [0.0, 0.0, 14.266]], "atoms_ang": ["Ag 1.441 0.841 1.186", "Ag 2.909 3.350 1.189", "Ag 4.345 0.826 1.191", "Ag 5.832 3.383 1.187", "Ag 7.277 0.860 1.180", "Ag -0.008 8.425 1.193", "Ag 1.460 5.888 1.185", "Mg 2.879 -1.693 1.343", "Ag 4.372 5.877 1.205", "Ag 5.802 -1.664 1.204", "Mg 7.272 -4.171 1.045", "Ag -0.020 3.379 1.174", "Ag 2.886 1.688 3.577", "Ag 4.370 4.198 3.564", "Ag 5.820 1.663 3.556", "Mg 7.274 4.106 3.607", "Ag 0.003 6.719 3.561", "Ag 1.428 -0.817 3.610", "Ag 2.880 6.717 3.604", "Ag 4.342 -0.809 3.619", "Mg 5.721 -3.284 3.599", "Ag 7.280 -0.840 3.570", "Ag -0.107 1.642 3.507", "Ag 1.445 4.191 3.539", "Ag -0.004 0.015 5.959", "Mg 1.355 2.564 5.847", "Ag 2.886 0.047 6.005", "Mg 4.436 2.517 5.935", "Ag 5.825 0.002 5.954", "Ag 7.291 2.512 5.959", "Ag -0.004 5.056 5.944", "Ag 1.458 7.578 5.967", "Ag 2.907 5.021 5.936", "Ag 4.343 -2.513 5.967", "Ag 5.821 5.046 5.928", "Ag 7.255 -2.525 5.932", "Mg 1.433 0.856 8.386", "Ag 2.894 3.329 8.265", "Ag 4.364 0.831 8.340", "Ag 5.838 3.354 8.326", "Ag 7.290 0.847 8.334", "Ag 0.043 8.398 8.326", "Ag 1.467 5.861 8.325", "Mg 2.970 -1.770 8.359", "Ag 4.385 5.845 8.324", "Ag 5.832 -1.671 8.302", "Ag 7.295 -4.215 8.297", "Ag -0.006 3.349 8.310", "Ag 2.927 1.677 10.697", "Mg 4.336 4.131 10.681", "Ag 5.846 1.681 10.716", "Ag 7.293 4.201 10.672", "Ag 0.038 6.730 10.707", "Ag 1.495 -0.867 10.691", "Ag 2.972 6.686 10.728", "Ag 4.393 -0.860 10.729", "Mg 5.922 -3.324 10.594", "Ag 7.296 -0.818 10.693", "Ag 0.027 1.678 10.705", "Ag 1.461 4.193 10.694", "Ag 0.009 0.002 13.048", "Ag 1.450 2.548 13.085", "Mg 2.886 0.097 13.047", "Ag 4.382 2.529 13.087", "Ag 5.808 -0.001 13.089", "Ag 7.299 2.536 13.071", "Ag 0.006 5.078 13.073", "Ag 1.525 7.602 13.114", "Ag 2.916 5.035 13.085", "Mg 4.418 -2.584 13.108", "Ag 5.818 5.045 12.999", "Ag 7.282 -2.489 13.037"]}, "run_times": ["r²SCAN relaxation of the perfect crystal, in the DFT code (1 atoms): 11 s on 8 vCPUs (AMD EPYC).", "r²SCAN relaxation and single point of the perfect alloy, in the DFT code, 3 runs (72 atoms): 971 to 1,401 s each on 16 vCPUs (AMD EPYC 9755).", "r²SCAN relaxation and single point of the alloy, slipped on one plane, in the DFT code, 18 runs (72 atoms): 493 to 2,585 s each on 16 vCPUs (AMD EPYC, AMD EPYC 9755, Intel Xeon).", "PBEsol search for the perfect crystal's volume, in the DFT code (1 atoms): 5 s on 8 vCPUs (AMD EPYC).", "PBEsol single points on r²SCAN's structures, in the DFT code, 7 runs (72 atoms): 184 to 675 s each on 16 vCPUs (AMD EPYC, AMD EPYC 9755, Intel Xeon, Intel Xeon 6975P-C).", "RPBE search for the perfect crystal's volume, in the DFT code (1 atoms): 6 s on 8 vCPUs (AMD EPYC).", "RPBE single points on r²SCAN's structures, in the DFT code, 7 runs (72 atoms): 247 to 724 s each on 16 vCPUs (AMD EPYC, Intel Xeon)."]}